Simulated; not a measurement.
{"formula": "VO3", "space_group": "C2/m", "property": "band gap", "method": {"name": "HSE06, without phonons or spin–orbit coupling", "program": "dft", "known_error": "We have no test on such magnets, and in our tests on 44 magnetic insulators of 3d metals HSE06 missed the measured gap by 0.7 eV on average."}, "notes": ["Whether the gap is direct is judged in the zone of the magnetic cell, which is twice as large as the crystal's primitive cell and folds its bands.", "The remaining notes are on the crystal's structure and ground state.", "r²SCAN+rVV10 can choose the wrong magnetic order, or give one to a crystal that really has none."], "caution": "The crystal's structure or ground state is in some doubt; see the notes after the results.", "structure": {"cell": {"a": 11.617, "b": 3.59, "c": 10.472, "beta": 94.16}, "sites": [["V", "4i", 0.0751, 0, 0.1486], ["V", "4i", 0.2161, 0, 0.8491], ["O", "4i", 0.0728, 0, 0.2972], ["O", "4i", 0.0744, 0, 0.9096], ["O", "4i", 0.1948, 0, 0.7008], ["O", "4i", 0.2468, 0, 0.1103], ["O", "4i", 0.3879, 0, 0.8819], ["O", "4i", 0.4518, 0, 0.4746]], "relaxed_in": "r²SCAN+rVV10", "starting_structure": "a calculated one from the Alexandria database"}, "values": {"band_gap_eV": 2.04, "gap_type": "direct", "least_direct_gap_eV": 2.04, "sizes_of_the_largest_moments_within_atomic_spheres_μB": {"O": 0.56}}, "ground_state": {"method": "r²SCAN+rVV10", "program": "dft", "energy_above_hull_meV_per_atom": 43, "band_gap_eV": 0.46, "magnetic_order": "antiferromagnetic"}, "notes_on_the_results": {"notes": ["The remaining notes are on the crystal's structure and ground state.", "Learned potentials relaxed some other structures of this formula and put them higher, and DFT didn't calculate them, so one may still be lower."]}, "run_times": {"this_property": ["HSE06 single point with band energies (32 atoms, 18 k-points, bands at 3 k-points, spin-polarised): 85 s on 16 vCPUs (AMD EPYC)."]}}